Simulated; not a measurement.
{"formula": "Cs2Ce2PuSe6", "space_group": "C2/m", "property": "orbital make-up of the electronic states", "method": {"name": "r²SCAN+rVV10, with Löwdin's projections of the states", "program": "our DFT code", "known_error": "In our tests on 61 crystals, our DFT code and VASP agreed within 0.05 eV on a centre and 1 point on a share nine times in ten, but another choice of orbitals often changes a share by 10 to 60% of itself, and typically moves a centre by 0.1 eV, or by 0.3 for an early metal's d and 0.7 for a metal's p."}, "notes": ["Our DFT code projects the states on free atoms' orbitals, made orthogonal by Löwdin's method, and our own script averages over energy, so counts and shares are approximate.", "A shell's centre is the mean energy of the middle 80% of its filled states, over all its element's atoms, and its marks are the means around their 10% and 90% points. Its count includes its share of the bonds, so a formally empty shell has one too.", "Energies are from the Fermi level, and states are counted down to −12 eV, or −17 for Cs 5p, Ce 5d, Pu 6d and Se 4p. A shell may have gaps between its marks, so its centre is a mean and needn't be a level. Weight in a distant band can pull a mark far out, and the centre too.", "In reality the 5f states of Pu are much changed by spin–orbit coupling and by correlation, which are left out, so their figures are only a rough guide.", "Densities of states are of both spins, and are converged to about 5%, except beside narrow peaks and in dips. Those at the Fermi level are averaged over about 0.1 eV, so beside a steep edge they take in its tail.", "The empty d shell of Cs isn't projected on, though those of Ca, Sr and Ba are. So the other atoms' figures take in part of that weight, and can read up to about a fifth higher than they would beside one of those three.", "Most metals' empty p shells aren't projected on, so their neighbours' counts and shares take in part of that weight.", "The d shells of Ce and Pu are wide enough to take in part of the neighbours' states, so their weight in the filled states and at the Fermi level can be too high.", "These states are calculated without spin–orbit coupling, which would split Ce 4f, Cs 5p and Se 4p.", "The remaining notes are on the crystal's structure and ground state.", "r²SCAN leaves the 4f electron of trivalent Ce at the Fermi level, which can make an insulator a metal. A partly filled 4f shell has several states in r²SCAN, and a calculation can end in one that is up to 0.1 eV per atom above the lowest.", "A partly filled 5f shell has several states in r²SCAN, and a calculation can end in one that is up to 0.1 eV per atom above the lowest, with another gap and another ranking of the magnetic orders.", "r²SCAN+rVV10 can give a metal moments that are too large, or that the real one lacks, and can choose the wrong order."], "caution": "The crystal's structure or ground state is in some doubt; see the notes after the results.", "values": {"filled_shells": {"Cs 5p": {"electrons_per_atom": 6.0, "centre_eV": -8.8, "lower_mark_eV": -9.1, "upper_mark_eV": -8.6}, "Ce 5d": {"electrons_per_atom": 1.9, "centre_eV": null, "lower_mark_eV": null, "upper_mark_eV": -1.8}, "Ce 4f": {"electrons_per_atom": 1.1, "centre_eV": -0.55, "lower_mark_eV": -1.9, "upper_mark_eV": 0.0}, "Pu 6d": {"electrons_per_atom": 2.1, "centre_eV": null, "lower_mark_eV": null, "upper_mark_eV": -2.0}, "Pu 5f": {"electrons_per_atom": 5.1, "centre_eV": -1.22, "lower_mark_eV": -2.2, "upper_mark_eV": -0.3}, "Se 4p": {"electrons_per_atom": 4.6, "centre_eV": -2.18, "lower_mark_eV": -3.1, "upper_mark_eV": -1.3}}, "states_at_the_fermi_level_per_eV_per_atom": 1.23, "mean_states_per_eV_per_atom_in_ranges_from_the_fermi_level": {"−1.5 to 0 eV": 0.64, "−0.3 to 0 eV": 0.59, "0 to 0.3 eV": 0.32, "0 to 1.5 eV": 1.33}, "shares_at_the_fermi_level_percent": {"Ce 4f": 69, "Pu 5f": 28, "Se 4p": 2}, "states_at_the_fermi_level_per_eV_per_atom_of_its_element": {"Ce 5d": 0.03, "Ce 4f": 4.68, "Pu 6d": 0.008, "Pu 5f": 3.8, "Se 4p": 0.036}}, "structure": {"cell": {"a": 7.423, "b": 12.85, "c": 8.781, "beta": 106.5}, "sites": [["Cs", "4g", 0, 0.1679, 0], ["Ce", "4h", 0, 0.3344, 0.5], ["Pu", "2c", 0, 0, 0.5], ["Se", "4i", 0.2676, 0, 0.3143], ["Se", "8j", 0.2254, 0.1657, 0.6838]], "relaxed_in": "r²SCAN+rVV10", "starting_structure": "a calculated one from the Alexandria database"}, "ground_state": {"method": "r²SCAN+rVV10", "program": "our DFT code", "energy_above_hull_meV_per_atom": 19, "magnetic_order": "antiferromagnetic"}, "notes_on_the_results": {"notes": ["Part of Ce 5d lies far down, among the s bands, which pull its lower mark down to −11.1 eV, and can pull its centre too, which comes out at −3.28 eV, so neither is given as a value.", "Part of Pu 6d lies far down, among the s bands, which pull its lower mark down to −12.3 eV, and can pull its centre too, which comes out at −4.14 eV, so neither is given as a value.", "Within 1.5 eV of the Fermi level the density of states, per eV and atom and averaged over about 0.1 eV, is highest (5.32) at +1.40 eV. Unaveraged, it is under 0.002, as in a gap or a very light band, from about −0.57 to −0.12 eV.", "The remaining notes are on the crystal's structure and ground state.", "The ground state's moments on plutonium are the spins alone, without the orbital moments that spin–orbit coupling brings. The real moments on plutonium, and their order, may be quite different, or they may vanish.", "The ground state's Fermi level lies less than 0.1 eV below a gap of about 0.6 eV, with 2 holes between them for every 22 atoms. r²SCAN puts the filled 5f levels of plutonium too high and the empty ones too low, which can close a gap.", "Spin–orbit coupling takes the ground state's density of states at the Fermi level from 1.23 to 1.60 per eV per atom. So large a change may come from a sharp peak, and is then unreliable."]}, "run_times": {"this_property": ["Our DFT code, r²SCAN+rVV10 single point with density of states (22 atoms, 108 k-points, 484-point k-mesh for the density of states, spin-polarised): 8.2 min on 16 vCPUs (Intel Xeon).", "Our DFT code, r²SCAN+rVV10 single point with density of states (22 atoms, 324 k-points, 484-point k-mesh for the density of states, spin-polarised): 23 min on 32 vCPUs (AMD EPYC).", "Together these used 14 vCPU-hours."]}}